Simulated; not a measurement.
{"formula": "Fe4Ni5", "space_group": "I4/mmm", "property": "magnetic moments under pressure", "method": {"name": "r²SCAN, from cells of slightly less and more volume with the shape and atoms relaxed, at 0 K", "program": "dft", "known_error": "In our tests of r²SCAN on three strongly magnetic metals, the net moment's fall with pressure was within 12% of the measured one in two of them, but three times too small in YFe₂, and in 29 crystals whose d ln m/d ln V was 1 or more, another meta-GGA found no magnetic order in half, and typically differed by a factor of two in the rest."}, "notes": ["The remaining notes are on the crystal's structure and ground state.", "r²SCAN puts the magnetic metals Cr, Fe and Co too low in energy beside many of their compounds, so one that has been made can seem unstable, most of all where that element is among its competing phases.", "r²SCAN can give a metal moments that are too large, or that the real one lacks, and can choose the wrong order."], "caution": "Some of these results are doubtful; see the notes after them.", "structure": {"cell": {"a": 7.621, "c": 3.467}, "sites": [["Fe", "8i", 0.3248, 0, 0], ["Ni", "2a", 0, 0, 0], ["Ni", "8h", 0.3353, 0.3353, 0]], "relaxed_in": "r²SCAN", "starting_structure": "a calculated one from the Alexandria database"}, "values": {"log_moment_slope_with_log_volume": 0.72, "hydrostatic_bulk_modulus_GPa": 185}, "ground_state": {"method": "r²SCAN", "program": "dft", "energy_above_hull_meV_per_atom": 30, "magnetic_order": "ferromagnetic"}, "notes_on_the_results": {"notes": ["With 2% less and more volume (steps of 0.02 in ln V), and the shape and atoms relaxed, in the same magnetic order, the pressure changes by +3.83 and −3.57 GPa, which is a bulk modulus of 185 GPa. Each 1% of volume changes a by 0.25% and c by 0.50%.", "The integral of the spin density's size, which is 1.96 μB per atom, changes by −1.55% when squeezed and by +1.32% when stretched, so d ln m/d ln V is 0.72. The net moment changes by −0.237 and +0.191 μB per formula unit.", "Its elastic constants didn't settle whether the structure is mechanically stable, and these results are for it with its symmetry kept."]}, "run_times": {"this_property": ["r²SCAN relaxation in a fixed cell, 5 runs (9 atoms, 1,029 k-points, spin-polarised): from 15 s (1 step) to 25 s (3 steps) on 16 vCPUs (AMD EPYC), summing to 1.8 min."]}}